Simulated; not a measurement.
{"formula": "Cu2SiTe3", "space_group": "Fdd2", "property": "orbital make-up of the electronic states", "method": {"name": "r²SCAN+rVV10, with Löwdin's projections of the states", "program": "our DFT code", "known_error": "In our tests on 61 crystals, our DFT code and VASP agreed within 0.05 eV on a centre and 1 point on a share nine times in ten, but another choice of orbitals often changes a share by 10 to 60% of itself, and typically moves a centre by 0.1 eV, or by 0.3 for an early metal's d and 0.7 for a metal's p."}, "notes": ["Our DFT code projects the states on free atoms' orbitals, made orthogonal by Löwdin's method, and our own script averages over energy, so counts and shares are approximate.", "A shell's centre is the mean energy of the middle 80% of its filled states, over all its element's atoms, and its marks are the means around their 10% and 90% points. Its count includes its share of the bonds, so a formally empty shell has one too.", "Energies are from the valence-band top, and states are counted down to −12 eV, or −17 for Si 3p, Te 5s and Te 5p. A shell may have gaps between its marks, so its centre is a mean and needn't be a level. Weight in a distant band can pull a mark far out, and the centre too.", "The shares of the highest filled and the lowest empty state are means over any states that are degenerate with them. Those within 0.3 eV can differ, since a flatter band nearby can outweigh that state.", "The rest of the states lies in shells that aren't named, such as most elements' outer s, or in no orbital, as between the atoms. Most metals' empty p shells aren't projected on, so their neighbours' counts and shares take in part of that weight.", "These states are calculated without spin–orbit coupling, which would split Te 5p, and could mix or swap the make-up of the band edges.", "The remaining notes are on the crystal's structure and ground state.", "The ground state's band edges weren't searched for again with spin–orbit coupling, so its gap with that may be too wide. The ground state's two gaps alone don't show whether spin–orbit coupling has inverted the bands.", "r²SCAN+rVV10 puts Cu's and Ag's filled d levels too high, so such a compound's gap is typically 0.6 to 1.1 eV too narrow, and can close.", "With spin–orbit coupling a gap in r²SCAN+rVV10 is usually too narrow, unless the bands are inverted, so it needn't be nearer the real one than the gap without."], "structure": {"cell": {"a": 8.358, "b": 25.071, "c": 11.73}, "sites": [["Cu", "8a", 0, 0, 0], ["Cu", "8a", 0, 0, 0.4952], ["Cu", "16b", 0.0088, 0.1691, 0.4935], ["Si", "16b", 0.014, 0.3336, 0.4951], ["Te", "16b", 0.0009, 0.4158, 0.876], ["Te", "16b", 0.0014, 0.0817, 0.8664], ["Te", "16b", 0.003, 0.2477, 0.8701]], "relaxed_in": "r²SCAN+rVV10", "starting_structure": "a calculated one from the Alexandria database"}, "values": {"filled_shells": {"Cu 3d": {"electrons_per_atom": 9.8, "centre_eV": -2.75, "lower_mark_eV": -4.0, "upper_mark_eV": -1.6}, "Si 3p": {"electrons_per_atom": 2.5, "centre_eV": null, "lower_mark_eV": null, "upper_mark_eV": -2.1}, "Te 5s": {"electrons_per_atom": 1.8, "centre_eV": -12.21, "lower_mark_eV": -13.5, "upper_mark_eV": -7.0}, "Te 5p": {"electrons_per_atom": 4.4, "centre_eV": -3.85, "lower_mark_eV": -6.4, "upper_mark_eV": -1.1}}, "shares_within_0.3_eV_of_the_valence_band_top_percent": {"Te 5p": 62, "Cu 3d": 29, "Si 3p": 2, "Te 5s": 1, "the rest": 5}, "shares_within_0.3_eV_of_the_conduction_band_bottom_percent": {"Te 5p": 44, "Si 3p": 12, "Cu 3d": 6, "Te 5s": 6, "the rest": 32}, "shares_of_the_highest_filled_state_percent": {"Te 5p": 65, "Cu 3d": 29, "Si 3p": 2, "the rest": 4}, "shares_of_the_lowest_empty_state_percent": {"Te 5p": 29, "Te 5s": 18, "Si 3p": 12, "Cu 3d": 2, "the rest": 38}}, "ground_state": {"method": "r²SCAN+rVV10", "program": "our DFT code", "energy_above_hull_meV_per_atom": 24, "magnetic_order": "none"}, "notes_on_the_results": {"notes": ["Part of Si 3p lies far down, among the s bands, which pull its lower mark down to −12.4 eV, and can pull its centre too, which comes out at −5.61 eV, so neither is given as a value."]}, "run_times": {"this_property": ["Our DFT code, r²SCAN+rVV10 single point with density of states (24 atoms, 5×5×5 k-mesh, 9×9×9 k-mesh for the density of states): 4.4 min on 16 vCPUs (AMD EPYC)."]}}